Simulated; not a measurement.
{"formula": "Cu5FeCl12", "space_group": "P-1", "property": "relaxed structure and formation energy", "method": {"name": "r²SCAN+U+rVV10 (U = 3 eV on Cu and 2.5 eV on Fe)", "program": "dft", "known_error": "On oxides, oxysalts and halides of mono- and divalent Cu in our tests, each left out of the fit of its elements' energies, it missed measured formation enthalpies by 0.02 eV per atom on average. Its competing phases and elements may have used any of our builds. Put on one zero, their energies agreed within 0.13 meV per atom in nine of ten, but about one magnetic run in fifty ended in another state."}, "notes": ["A learned potential took the relaxation's first steps, and DFT finished it. No distortion of lower symmetry was looked for, except any that an order of spins or orbitals brings, so the crystal may be unstable against one.", "The hull is built from a list of measured and predicted phases of these elements, in the same method. Most of those were relaxed by a learned potential and then loosely by DFT, which in a few left the potential's cell as it was.", "The energies of the metals with a U, and of O₂, F₂ and Cl₂, each have a shift that is fitted to measured formation enthalpies.", "A label such as Cu1 counts that element's sites, in the structure's order.", "The crystal's structure is within 0.1 Å of space group C2/m.", "The formation energy is relative to Cu's fitted energy, Fe's fitted energy and Cl₂'s fitted energy.", "Our list of phases has no other structure of this formula, so none was compared.", "In our tests on five chlorides and bromides, the gap in r²SCAN with a U was up to 1.5 eV too narrow.", "r²SCAN+U+rVV10 can choose the wrong magnetic order, or give one to a crystal that really has none.", "Where Cu is beyond divalent, the gap and the moments can be false: r²SCAN with a U gave both to LaCuO₃, whose films are paramagnetic metals (Wang et al., arXiv:2504.07369, 2025).", "With a U, an order of the d orbitals can distort a crystal far more than it really does."], "caution": "Some of these results are doubtful; see the notes after them.", "structure": {"cell": {"a": 5.976, "b": 6.009, "c": 11.789, "alpha": 97.34, "beta": 96.88, "gamma": 113.25}, "sites": [["Cu", "1a", 0, 0, 0], ["Cu", "2i", 0.1727, 0.8353, 0.5007], ["Cu", "2i", 0.3328, 0.667, 0], ["Fe", "1h", 0.5, 0.5, 0.5], ["Cl", "2i", 0.0013, 0.335, 0.118], ["Cl", "2i", 0.1023, 0.1029, 0.3906], ["Cl", "2i", 0.245, 0.5924, 0.6225], ["Cl", "2i", 0.3332, 0.3329, 0.8812], ["Cl", "2i", 0.3344, 0.0016, 0.1178], ["Cl", "2i", 0.4096, 0.7597, 0.3767]], "relaxed_in": "r²SCAN+U+rVV10 (U = 3 eV on Cu and 2.5 eV on Fe)", "before_relaxation": {"source": "a calculated one from the Alexandria database", "space_group": "C2/m", "cell": {"a": 7.031, "b": 10.066, "c": 12.866, "beta": 103.43}, "sites": [["Cu", "2a", 0, 0, 0], ["Cu", "4g", 0, 0.3332, 0], ["Cu", "4h", 0, 0.1704, 0.5], ["Fe", "2d", 0, 0.5, 0.5], ["Cl", "4i", 0.1309, 0, 0.4121], ["Cl", "4i", 0.3479, 0, 0.8898], ["Cl", "8j", 0.0568, 0.3306, 0.3827], ["Cl", "8j", 0.1521, 0.1666, 0.11]]}}, "values": {"formation_energy_eV_per_atom": -0.822, "energy_above_hull_meV_per_atom": 10, "band_gap_eV": 0.71, "density_g_per_cm3": 3.5, "volume_Å3_per_atom": 21.05, "magnetic_order": "antiferromagnetic", "kind_of_order_is_decided_in_this_method": true, "net_moment_μB_per_formula_unit": 0.0, "dimensions_of_bonding": 2, "is_polar": false, "nearest_neighbours_Å": {"Cu–Cl": 2.28, "Fe–Cl": 2.39}, "neighbours": {"Cu1, Cu2 and Cu3": "6 Cl (4 at 2.28 to 2.32 and 2 at 2.77 to 2.86 Å) [CuCl₆ octahedron, uneven bonds, angles 85 to 96°]", "Fe": "6 Cl (2 at 2.39, 2 at 2.43 and 2 at 2.65 Å) [FeCl₆ octahedron, uneven bonds]", "Cl1, Cl4 and Cl5": "3 Cu (2 at 2.29 to 2.30 and 1 at 2.84 to 2.86 Å, the nearest two 93° apart)", "Cl2": "2 Cu at 2.31 and 2.32 Å (94° apart) and 1 Fe at 2.65 Å", "Cl3 and Cl6": "2 Cu (1 at 2.28 to 2.29 and 1 at 2.77 to 2.84 Å) and 1 Fe at 2.39 to 2.43 Å"}, "shortest_distances_of_other_pairs_Å": {"Cu–Fe": 3.32, "Cu–Cu": 3.33}, "lowest_mixture_of_other_formulas": [{"formula": "CuCl2", "space_group": "C2/m", "share_of_atoms": 0.833, "formation_energy_eV_per_atom": -0.754, "structure_is_from": "the Materials Project"}, {"formula": "FeCl2", "space_group": "C2/m", "share_of_atoms": 0.167, "formation_energy_eV_per_atom": -1.217, "structure_is_from": "the Materials Project"}], "energy_above_that_mixture_meV_per_atom": 10}, "notes_on_the_results": {"notes": ["The crystal's relaxation began in space group C2/m with 18 atoms in the primitive cell, and didn't keep that symmetry.", "Through their 6 Cl, Cu1 and Cu3 each share edges with 6 Cu. Through its 6 Cl, Cu2 shares edges with 3 Cu and 3 Fe. Through its 6 Cl, Fe shares edges with 6 Cu.", "The strongest bonds, judged by their lengths, form layers, and the shortest contact between those is Cl–Cl at 3.60 Å.", "Occupations of the d shells' natural orbitals, out of 1 for each spin, with U = 3 eV on Cu and 2.5 eV on Fe: Cu1, majority 1.00 × 3, 0.99 × 2 and minority 1.00 × 3, 0.99, 0.47; Cu3, majority 1.00 × 3, 0.99 × 2 and minority 1.00 × 3, 0.99, 0.46; Cu2, majority 1.00 × 3, 0.99 × 2 and minority 1.00 × 3, 0.99, 0.46; Fe, majority 1.00 × 4, 0.99 and minority 0.97, 0.17, 0.08, 0.03 × 2.", "The electrons with a U may settle in several states, and this is the lowest that a search found in this cell. The orbitals with a U have less symmetry than the starting structure, and the atoms were free to follow.", "Whether the band gap is direct is left open, since the calculated cell, of 36 atoms, is nearly 6 copies of a smaller one, whose bands it folds together."]}, "run_times": {"relaxation_and_ground_state": ["The learned potential PET-OMat, first guess at the structure, which DFT may not use (18 atoms): 12 s on 4 vCPUs (AMD EPYC).", "r²SCAN+U+rVV10 single point, 28 runs (spin-polarised): from 6 s (18 atoms, 42 k-points, light settings) to 74 s (36 atoms, 24 k-points, light settings) on 16 vCPUs, summing to 13 min.", "r²SCAN+U+rVV10 single point (18 atoms, 32 k-points, light settings): 14 s on 4 vCPUs (Intel Xeon).", "r²SCAN+U+rVV10 search for the lowest filling of the orbitals (18 atoms, 9 k-points, spin-polarised, light settings): 14 min on 4 vCPUs (Intel Xeon).", "r²SCAN+U+rVV10 search for the lowest filling of the orbitals (36 atoms, 4 k-points, spin-polarised, light settings): 5.7 min on 16 vCPUs (Intel Xeon).", "r²SCAN+U+rVV10 relaxation, 6 runs (spin-polarised): from 23 s (18 atoms, 48 k-points, 2 steps) to 2.6 min (36 atoms, 30 k-points, 6 steps) on 16 vCPUs (Intel Xeon), summing to 6.5 min.", "r²SCAN+U+rVV10 single point with band energies, 3 runs (36 atoms, 64 k-points, spin-polarised): from 2.8 min (bands at 15 k-points) to 5.7 min (bands at 110 k-points) on 16 vCPUs (Intel Xeon), summing to 12 min.", "Together these used 11 vCPU-hours."]}}